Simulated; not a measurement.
{"formula": "Fe4OF6", "space_group": "P4_2/nmc", "property": "refractive index and optical absorption", "method": {"name": "r²SCAN+U by independent particles, moved to HSE06's gap, without excitons, local fields, phonons or spin–orbit coupling", "program": "dft", "known_error": "We have no test on magnets, and in our tests on 54 other crystals with direct gaps over 1.2 eV, it missed the refractive index measured below the gap by 3% on average."}, "notes": ["In a magnet one shift for all transitions is crude, and those within an ion's own shell, which colour many such crystals, are missing. Its magnetic order, with its orbitals, has less symmetry than the given structure, and so adds to any difference between polarisations. Domains, or warmth, would average that part out.", "The onsets share the error of HSE06's gap. In our tests on 44 magnetic insulators of 3d metals, HSE06 missed the measured gap, mostly an edge of absorption, by 0.7 eV on average, and was usually too wide.", "The remaining notes are on the crystal's structure and ground state.", "In our tests on five chlorides and bromides, the gap in r²SCAN with a U was up to 1.5 eV too narrow. We have tested no fluoride, whose gap may be several eV too narrow.", "r²SCAN+U can choose the wrong magnetic order, or give one to a crystal that really has none."], "caution": "Some of these results are doubtful; see the notes after them.", "structure": {"origin_choice": 2, "cell": {"a": 6.985, "c": 5.1}, "sites": [["Fe", "8g", 0.25, 0.0012, 0.0493], ["O", "2a", 0.75, 0.25, 0.75], ["F", "4d", 0.25, 0.25, 0.309], ["F", "8f", 0.5434, 0.4566, 0.25]], "relaxed_in": "r²SCAN+U (U = 2.5 eV on Fe)", "starting_structure": "a calculated one from the Materials Project"}, "values": {"refractive_index_at_long_wavelengths": 1.67, "electronic_permittivity": 2.77, "refractive_index_at_589_nm": 1.69, "refractive_index_at_589_nm_by_polarisation": {"across c": 1.7, "along c": 1.67}, "birefringence_at_long_wavelengths": 0.032, "birefringence_at_589_nm": 0.035, "abbe_number": 38, "onset_of_direct_absorption_at_1_per_μm_eV": 3.82, "onset_above_band_gap_eV": 0.71, "onset_of_direct_absorption_at_10_per_μm_eV": 5.21, "direct_absorption_at_589_nm_per_μm": 0, "efficiency_of_an_ideal_solar_cell_0.5_μm_thick_by_direct_absorption_percent": 0.4}, "ground_state": {"method": "r²SCAN+U", "program": "dft", "energy_above_hull_meV_per_atom": 64, "magnetic_order": "antiferromagnetic"}, "notes_on_the_results": {"notes": ["Every transition is moved up by 0.69 eV, which makes the least direct gap 3.12 eV, as in HSE06. That is also its band gap, to within 0.02 eV.", "The transition across r²SCAN+U's least direct gap, at Γ, is forbidden or nearly so: its Kane energy 2|p|²/m is under 0.01 eV. No transition at that point up to 3.0 eV higher has a mean Kane energy of 1 eV.", "Direct absorption that is under 1 per μm, but can still matter in a thick piece, begins at the least direct gap of 3.12 eV.", "The polarisations' onsets lie close together: their spread, from where one reaches 1 per μm to where all do, is 0.02 eV.", "Up to 10 eV, the mean ε₂, smoothed by 0.1 eV, has peaks of 0.40 at 4.6 eV, 0.73 at 5.3 eV, 1.2 at 6.1 eV and 2.1 at 9.3 eV.", "Sunlight (AM1.5G) offers 1.3 mA/cm² above the band gap of 3.11 eV, of which a film 500 nm thick on a mirror, with no reflection at its front, absorbs 0.2. With only the radiative loss of a perfect absorber with that gap, a film's efficiency would be 0.4%.", "The order of its spins splits polarisations that the given structure makes alike, so the spread of the onsets is unsure, and the birefringence may owe something to that order.", "The remaining notes are on the crystal's structure and ground state.", "Started from a learned potential's guess instead, DFT relaxes the crystal into another form, with space group P4_2/nmc and 11.76 Å³ per atom, which is 23 meV per atom lower, and which the energy above the hull doesn't count.", "The lowest calculated mixture of competing phases rests on the fitted energy of Fe, with which that metal's compounds are usually off by 0.1 eV for each of its atoms, and seldom by over 0.3. Alloys and other metal-rich compounds of Fe are left out in r²SCAN+U, and one of them might lower the mixture."]}, "run_times": {"this_property": ["HSE06 single point with band energies (22 atoms, 36 k-points, bands at 6 k-points, spin-polarised): 62 s on 16 vCPUs (AMD EPYC).", "r²SCAN+U single point with independent-particle optics (22 atoms, 144 k-points, 36-point k-mesh for the optics, 210 bands, k·p interpolation between the k-points, spin-polarised): 1.8 min on 16 vCPUs (Intel Xeon).", "r²SCAN+U single point with independent-particle optics (22 atoms, 144 k-points, 1 k-point for the optics, 70 empty bands, spin-polarised): 58 s on 16 vCPUs (AMD EPYC).", "Together these used 61 vCPU-minutes."]}}